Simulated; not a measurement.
{"formula": "Ti4AlC3", "space_group": "P6_3/mmc", "property": "electric field gradients and quadrupole couplings", "method": {"name": "r²SCAN", "program": "dft", "known_error": "In our tests on 74 crystals, 83 quadrupole couplings of various elements lay typically 10% from the measured ones, and within 25% four times in five, though small ones can be far off."}, "notes": ["The gradients are for atoms at rest. Vzz is the tensor's principal value of largest size. A coupling is the size of eQVzz/h, for the isotope's tabulated quadrupole moment Q (Stone, IAEA, INDC(NDS)-0833, 2021). A site's number counts its element's sites in the structure's order."], "caution": "Some of these results are doubtful; see the notes after them.", "values": {"sites": {"Ti1": {"Vzz_1e21_V_per_m2": 2.92, "asymmetry": 0.0, "isotope": "49Ti", "quadrupole_coupling_size_MHz": 17.5, "highest_NQR_line_MHz": 3.74}, "Ti2": {"Vzz_1e21_V_per_m2": -0.04}, "Al": {"Vzz_1e21_V_per_m2": -4.29, "asymmetry": 0.0, "Vzz_axis": "along c", "isotope": "27Al", "quadrupole_coupling_size_MHz": 15.2, "highest_NQR_line_MHz": 4.56}, "C1": {"Vzz_1e21_V_per_m2": 0.49, "asymmetry": 0.0}, "C2": {"Vzz_1e21_V_per_m2": 0.51, "asymmetry": 0.0}}}, "structure": {"cell": {"a": 3.073, "c": 23.57}, "sites": [["Ti", "4e", 0, 0, 0.153], ["Ti", "4f", "1/3", "2/3", 0.0509], ["Al", "2c", "1/3", "2/3", 0.25], ["C", "2a", 0, 0, 0], ["C", "4f", "1/3", "2/3", 0.6081]], "relaxed_in": "r²SCAN", "starting_structure": "a calculated one, made by putting other elements into a structure from the Materials Project or the Crystallography Open Database and relaxing it with the learned potential PET-OMat"}, "ground_state": {"method": "r²SCAN", "program": "dft", "energy_above_hull_meV_per_atom": 0, "magnetic_order": "none"}, "notes_on_the_results": {"notes": ["By Löwdin's projections, Al's p orbital along the axis of Vzz holds 1.05 electrons, and the two across it 0.69 each on average. These counts move charge from anions to cations, so they compare only between sites with like neighbours, and to about 0.03 electron. In our tests such counts followed large changes of a gradient, but not always those of about 10%.", "At Ti1, Ti2, C1 and C2, a coarser mesh of k-points may change the gradient by up to a quarter, or by 0.04 × 10²¹ V/m² where it is small.", "At Ti2 the asymmetry comes out as 0.00, and 49Ti's coupling and highest NQR line as 0.232 and 0.05 MHz. Only Vzz is given as a value, and it shows only that the gradient is near zero, since in a metal so small a one may be mostly the k-mesh's noise."]}, "run_times": {"this_property": ["r²SCAN single point with electric field gradients (16 atoms, 1,323 k-points): 8 s on 16 vCPUs (AMD EPYC).", "r²SCAN single point with electric field gradients (16 atoms, 768 k-points): 14 s on 4 vCPUs (AMD EPYC).", "r²SCAN single point (16 atoms, 768 k-points): 13 s on 4 vCPUs (AMD EPYC).", "Together these used 3.9 vCPU-minutes."]}}